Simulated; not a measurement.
{"film": "amorphous In–Ga–Zn oxide (In:Ga:Zn = 2:1:2)", "defect": "one added H", "method": "Plane-wave PAW DFT in VASP 6.6.1, with the potentials In_d, Ga_d_GW, Zn, O and H, at 450 eV, in a periodic amorphous cell of about 72 metal atoms, made self-consistent at the one k-point (¼, ¼, ¼). Each run begins with a rough one in PBEsol, which in a charged cell gives a BRMIX warning, as it starts from neutral atoms. Every run is a single point at a structure that r²SCAN relaxed in our DFT code, in a cell that a learned potential had quenched. A defect's structure is a minimum from a search about one site. It needn't be the lowest there, nor its charge the stable one. The cell has one defect for about 100 O, and a uniform background cancels any charge. Its O are matched to the perfect film's by the least movement, which also names any vacant site, and a distance from the defect is from the nearest of that site and its H. r²SCAN and LAK are meta-GGAs, and HSE06 is a screened hybrid. A shift is a core electron's binding energy, as XPS sees it, less its element's mean in the perfect cell. An initial-state shift has no hole, and is that of the depth of r²SCAN's 1s level, for the metals too. A shift with the hole comes from the cost in total energy of taking an electron from one atom's O 1s, In 3d, Ga 2p or Zn 2p shell and out of the cell, while the valence electrons relax, without spin, and the atoms and the other core electrons are held. That cost less the 1s level's depth is set against its mean over eight O, or two atoms of that metal, drawn at random from the perfect cell, and the difference is added to the initial-state shift. A defect's cell is aligned with the perfect one on the levels of the half of the atoms that lie furthest from the defect. The atoms described are any hydroxyl's O, the nearest metal to any H on metal and, where electrons are trapped, the nearby metal or pair of metals whose spheres gain most s electrons in r²SCAN. Beside an H, those must also match the metals that hold the electrons in our DFT code. If that leaves no O or no metal, the most changed one is added, which is that within 4 Å whose 1s level the defect moves most, up or down. In, Ga and Zn count as bonded to O within 2.65, 2.35 and 2.5 Å, and to H within 2.45, 2.2 and 2.25, and H to O within 1.3.", "film's_making": "The film is modelled by 7 cubic, periodic and stoichiometric cells of 161 atoms, with no surface and no hydrogen of their own. A learned potential cooled each from a melt, at 10 K/ps from 1,900 to 700 K, at no pressure. 1 more of this film's cells was dropped for beginning to crystallise. r²SCAN relaxed the cells to zero pressure, though a cube keeps a shear stress of about 1 GPa, and aged them: it put a vacancy (neutral, and +2) or a proton at each O, or a hydride beside each metal atom, relaxed, undid that and relaxed again, and kept any form that was over 0.04 eV lower with no O–O or metal–metal bond. A wider search can still find lower ones. A sputtered or ALD film isn't made so, and its structure may differ.", "known_errors": "An initial-state shift can have the wrong sign beside a defect: in our first 450 or so defects, r²SCAN's hole added 0.4 to 1.0 eV at a hydroxyl, and took 0.3 to 1.0 eV from a metal with trapped electrons, 0.2 ± 0.1 from a hydride's metal and 0.1 ± 0.2 from an O beside a vacancy. Beside a charged defect that was alone, with no free carriers, the shifts would be roughly 0.2 eV higher for each positive charge and lower for each negative one, which can be 100% of them, and that isn't added. The few drawn atoms leave the zero of the shifts with a hole unsure by about 0.04 eV, or 8% of a shift of 0.5 eV. In five defects' cells, a cutoff of 600 eV or four k-points moved r²SCAN's shifts by at most 0.01 eV, or 2% of their mean size. Between gases, such shifts were within about 5% of those of PySCF with all electrons, though each metal had only two or three gases. No larger cell was tried, and no second code has repeated a film.", "lab_check": "Against hydroxyls' measured O 1s shifts in eight crystalline hydroxides and oxyhydroxides, r²SCAN's were 14% (0.16 eV) off on average, mostly too small, which passes our bar of 25%. LAK's and HSE06's were 12% off. In amorphous InGaZnO₄, ZnGa₂O₄ and ZnAl₂O₄, seven separations of O 1s from a metal's line, less the same in that metal's own oxide, were 92% (0.23 eV) off in r²SCAN, which misses that bar, though the sources themselves scatter by 0.1 to 0.3 eV. The shifts of metal–metal bonds in GaSe and InSe had the right sign and were 33% too small, but are too few for a test. No shift at a vacancy or a hydride was checked.", "series": "XPS shifts: added H atoms in amorphous In–Ga–Zn oxide (In:Ga:Zn = 2:1:2)", "cell": {"name": "cell 4, site 146", "atoms_with_no_defect": "In28 Ga14 Zn28 O91", "side_Å": 12.72, "film's_density_g/cm³": 6.03}, "charge": "−1", "hydrogen_is": "a hydroxyl", "atoms_within_4_Å_of_the_defect_or_described_below,_by_their_numbers_in_this_cell,_xyz_in_Å": "H 161: 0.00 0.00 0.00; O 121: -0.11 -0.96 0.01; O 83: 1.27 1.71 -0.36; Ga 34: 0.51 -1.61 1.81; Ga 41: 0.57 -1.95 -1.62; O 146: -1.95 1.36 1.21; Zn 45: 0.07 1.87 -1.91; O 90: 2.08 -0.64 1.56; Zn 42: 2.66 0.35 -0.04; O 81: 2.22 -0.92 -1.55; Zn 65: -1.96 -2.32 -0.03; O 139: -0.61 -0.63 2.99; Zn 62: -0.80 1.27 2.74; O 113: -1.19 -2.48 -1.78; O 116: -0.94 0.64 -3.12; O 151: -0.69 -3.08 1.40; Ga 28: 1.55 3.05 0.85; O 80: 1.03 2.31 2.50; O 118: -1.25 3.24 -1.13; O 99: -3.21 -1.40 1.20; Ga 40: -2.19 2.99 0.42; Zn 56: 2.26 0.70 2.89; O 87: 1.50 -3.42 -0.86; In 0: 5.16 0.95 1.07", "about_this_form": ["In r²SCAN this form's highest filled level lies over the conduction edge or within 0.3 eV of it, so in a larger cell the band may take its electrons.", "Its H is bonded as at charge +1, and metals nearby trap the two further electrons. Except in Ga-rich films with no In, such forms nearly always lie over their site's form at +1 in HSE06, even with the Fermi level at the conduction edge.", "The film doesn't go back once this defect is undone, so its changes include a lasting rearrangement."], "atoms": [{"line": "O 1s of atom 121", "is": "a hydroxyl's O", "neighbours_(and_how_many_O_each_metal_has)": "Ga at 2.02 Å (5 O), Ga at 2.02 Å (5 O), Zn at 2.29 Å (5 O); H at 0.971 Å", "from_the_defect_Å": 0.97, "in_the_perfect_film": "Ga at 1.79 Å (4 O), Ga at 1.97 Å (5 O), Zn at 1.99 Å (4 O)", "moved_from_there_Å": 0.64, "initial-state_shift_in_r²SCAN_eV": 0.49, "of_which_the_change_from_the_perfect_film_eV": 0.8, "shift_with_the_hole_eV": {"r²SCAN": 1.37, "LAK": 1.48, "HSE06": 1.37}}, {"line": "In 3d of atom 0", "is": "a metal with a share of the trapped electrons", "neighbours": "O at 2.10, 2.23, 2.36 and 2.37 Å; nearest metal Zn at 2.81 Å", "from_the_defect_Å": 5.36, "in_the_perfect_film": "O at 2.05, 2.10, 2.15, 2.27 and 2.27 Å; nearest metal Zn at 3.21 Å", "moved_from_there_Å": 0.2, "s_electrons_gained_in_r²SCAN": 0.18, "initial-state_shift_in_r²SCAN_eV": 0.15, "of_which_the_change_from_the_perfect_film_eV": -0.09, "shift_with_the_hole_eV": {"r²SCAN": -0.57, "LAK": -0.57, "HSE06": -0.71}}], "other_atoms_within_4_Å": {"columns": "the atom (and its neighbours), its distance from the defect in Å, its initial-state shift in r²SCAN, and the change in that from the perfect film, in eV", "rows": ["O 83 (GaZn2) 2.16 0.06 0.21", "Ga 34 (5 O, was 4 O) 2.48 -0.33 -0.10", "Ga 41 (5 O) 2.60 0.09 0.17", "O 146 (InGaZn) 2.66 -0.09 0.04", "Zn 45 (4 O) 2.68 0.16 0.12", "O 90 (GaZn2, was InZn2) 2.68 -0.52 -0.41", "Zn 42 (3 O, was 4 O) 2.68 0.43 0.88", "O 81 (In2GaZn) 2.86 0.34 0.10", "Zn 65 (5 O, was 4 O) 3.04 -0.31 -0.32", "O 139 (InGaZn2) 3.12 0.06 -0.14", "Zn 62 (4 O) 3.12 0.02 0.06", "O 113 (GaZn2) 3.28 -0.47 -0.28", "O 116 (InGaZn) 3.32 0.43 0.04", "O 151 (InGaZn2) 3.45 0.18 -0.29", "Ga 28 (4 O) 3.52 0.18 0.12", "O 80 (InGaZn2) 3.55 0.75 -0.09", "O 118 (InGaZn2) 3.65 0.13 -0.02", "O 99 (In2Zn2) 3.70 0.07 -0.08", "Ga 40 (4 O) 3.73 -0.06 0.03", "Zn 56 (4 O) 3.74 0.04 -0.43", "O 87 (InGa2) 3.84 0.20 0.18"]}, "initial-state_shifts_in_r²SCAN_of_the_cell's_90_O_other_than_a_hydroxyl's": {"mean_change_from_the_perfect_film_of_the_12_within_4_Å_eV": -0.06, "greatest_eV": {"here": 0.86, "at_the_same_sites_in_the_perfect_film": 0.84}, "number_over_+0.8_eV": {"here": 1, "at_the_same_sites_in_the_perfect_film": 3}}, "rough_addition_to_the_shifts_beside_the_defect_if_it_were_alone,_with_no_background_or_free_carriers,_as_a_point_charge_in_the_film's_calculated_static_permittivity_eV": -0.2, "mean_seconds_for_one_hole_on_16_vCPUs,_with_the_last_two_starting_from_r²SCAN's_orbitals": {"the start in PBEsol": 252, "r²SCAN": 460, "LAK": 639, "HSE06": 2536}, "run_times": ["r²SCAN ground state, with core levels and field gradients, in VASP, 2 runs (161 to 162 atoms): 571 to 863 s each on 16 vCPUs (Intel Xeon).", "single points with a core hole in r²SCAN, then LAK, then HSE06, in VASP, 2 runs (162 atoms): 3,112 to 4,666 s each on 16 vCPUs (AMD EPYC, Intel Xeon).", "LAK ground state, with core levels and field gradients, in VASP (162 atoms): 979 s on 16 vCPUs (AMD EPYC).", "HSE06 ground state, with core levels and field gradients, in VASP (162 atoms): 3,189 s on 16 vCPUs (Intel Xeon)."]}